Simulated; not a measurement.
{"formula": "LiNiAsO4", "space_group": "Pnma", "property": "phonon spectrum", "method": {"name": "harmonic phonons by finite displacements in r²SCAN+U", "program": "The DFT code for the forces and phonopy 4.13 for the interpolation, with our own scripts for the force constants and sums", "known_error": "In our tests of r²SCAN on magnetic insulators, mostly with a U, the highest optical frequency at Γ, without any longitudinal shift, was typically 1% from the measured one and at worst 35% (17 crystals), and the entropy, which lacks the spins' part, up to 22% too low (4)."}, "notes": ["The force constants are from frozen waves at 8 distinct wavevectors, on a superlattice that is at least 9 Å across.", "The LO–TO splitting is from Born charges and ε∞ found by perturbation theory with PBEsol+U, on the crystal as relaxed in PBEsol+U, with a U of 6.2 eV on Ni, so the longitudinal modes and the highest frequency are less sure than the rest.", "The optical frequencies at Γ are without the shift of the longitudinal modes.", "On a superlattice under 10 Å across the displacements may be off by 5% or more, since it has few of the long waves on which they rest.", "The sums over the modes are given whether or not the crystal survives to each temperature, and leave out anharmonicity, thermal expansion and the spins' part.", "An instability between the calculated wavevectors could be missed, as could a weak one to a uniform strain.", "The Debye temperature is that of a Debye spectrum with the same mean frequency, and can lie far from the usual one, which rests on the sound waves.", "The dispersion's lines are in the reciprocal axes of the conventional cell, and run from Γ up to the wave that doubles the primitive cell. A point with * is interpolated, which is least sure for the lowest branches, and can make a real mode imaginary. At ζ = 0 the longitudinal modes have their shift for that direction. On a superlattice under 10 Å across, a low mode with * can be off by half or more, as one was in our test of HfVGe.", "Wavevectors q are in the reciprocal axes of the conventional cell.", "The remaining notes are on the crystal's structure and ground state.", "In our tests on oxides of divalent Mn or Ni, the gap in r²SCAN with a U was mostly too narrow, by up to 1.8 eV.", "r²SCAN+U can choose the wrong magnetic order, or give one to a crystal that really has none."], "structure": {"cell": {"a": 10.294, "b": 5.909, "c": 4.861}, "sites": [["Li", "4a", 0, 0, 0], ["Ni", "4c", 0.2283, 0.25, 0.4926], ["As", "4c", 0.4065, 0.25, 0.9336], ["O", "4c", 0.0574, 0.25, 0.7058], ["O", "4c", 0.4043, 0.25, 0.2781], ["O", "8d", 0.1691, 0.5284, 0.273]], "relaxed_in": "r²SCAN+U (U = 2.4 eV on Ni)", "starting_structure": "a calculated one from the Materials Project"}, "values": {"has_imaginary_modes": false, "highest_frequency_cm-1": 902, "optical_frequencies_at_gamma_cm-1": [94, 99, 107, 128, 140, 144, 147, 148, 151, 151, 152, 165, 171, 192, 193, 196, 208, 211, 211, 215, 219, 223, 224, 230, 231, 238, 245, 261, 280, 290, 291, 296, 296, 298, 304, 313, 324, 334, 340, 352, 352, 364, 370, 373, 387, 397, 398, 399, 403, 406, 424, 425, 433, 438, 444, 445, 448, 449, 454, 474, 478, 497, 520, 529, 532, 755, 756, 769, 772, 785, 792, 797, 803, 810, 811, 815, 838, 841, 853, 854, 886], "highest_longitudinal_frequency_at_gamma_cm-1": 902, "frequencies_at_zone_boundary_cm-1": {"q = (1/2, 0, 0)": [57, 57, 57, 57, 96, 96, 129, 129, 146, 146, 150, 150, 158, 158, 167, 167, 191, 191, 200, 200, 204, 204, 215, 215, 228, 228, 235, 235, 248, 248, 281, 281, 287, 287, 294, 294, 303, 303, 326, 326, 338, 338, 352, 352, 368, 368, 377, 377, 398, 398, 405, 405, 424, 424, 435, 435, 447, 447, 448, 448, 464, 464, 470, 470, 508, 508, 541, 541, 755, 755, 771, 771, 788, 788, 803, 803, 810, 810, 840, 840, 853, 853, 886, 886], "q = (0, 1/2, 0)": [93, 93, 98, 98, 116, 116, 121, 121, 151, 151, 157, 157, 178, 178, 178, 178, 183, 183, 190, 190, 207, 207, 217, 217, 224, 224, 232, 232, 246, 246, 275, 275, 294, 294, 302, 302, 315, 315, 316, 316, 331, 331, 340, 340, 380, 380, 384, 384, 398, 398, 402, 402, 416, 416, 422, 422, 428, 428, 457, 457, 477, 477, 480, 480, 515, 515, 516, 516, 769, 769, 778, 778, 801, 801, 808, 808, 820, 820, 827, 827, 848, 848, 860, 860], "q = (0, 0, 1/2)": [94, 94, 111, 111, 125, 125, 139, 139, 142, 142, 151, 151, 160, 160, 178, 178, 180, 180, 196, 196, 207, 207, 210, 210, 224, 224, 230, 230, 237, 237, 259, 259, 269, 269, 296, 296, 315, 315, 319, 319, 322, 322, 349, 349, 365, 365, 372, 372, 386, 386, 396, 396, 406, 406, 422, 422, 432, 432, 465, 465, 473, 473, 494, 494, 511, 511, 555, 555, 760, 760, 764, 764, 792, 792, 803, 803, 816, 816, 825, 825, 863, 863, 885, 885], "q = (1/2, 0, 1/2)": [97, 97, 110, 110, 122, 122, 134, 134, 142, 142, 151, 151, 166, 166, 182, 182, 190, 190, 200, 200, 202, 202, 204, 204, 217, 217, 224, 224, 248, 248, 255, 255, 270, 270, 306, 306, 308, 308, 315, 315, 322, 322, 349, 349, 364, 364, 371, 371, 388, 388, 397, 397, 405, 405, 422, 422, 432, 432, 465, 465, 474, 474, 494, 494, 509, 509, 556, 556, 760, 760, 764, 764, 798, 798, 801, 801, 817, 817, 820, 820, 865, 865, 885, 885], "q = (1/2, 1/2, 0)": [101, 101, 101, 101, 110, 110, 110, 110, 162, 162, 162, 162, 173, 173, 173, 173, 190, 190, 190, 190, 209, 209, 209, 209, 224, 224, 224, 224, 264, 264, 264, 264, 300, 300, 300, 300, 316, 316, 316, 316, 334, 334, 334, 334, 381, 381, 381, 381, 399, 399, 399, 399, 424, 424, 424, 424, 442, 442, 442, 442, 476, 476, 476, 476, 517, 517, 517, 517, 773, 773, 773, 773, 803, 803, 803, 803, 825, 825, 825, 825, 855, 855, 855, 855], "q = (1/2, 1/2, 1/2)": [123, 123, 123, 123, 146, 146, 146, 146, 161, 161, 161, 161, 170, 170, 170, 170, 194, 194, 194, 194, 210, 210, 210, 210, 215, 215, 215, 215, 248, 248, 248, 248, 293, 293, 293, 293, 304, 304, 304, 304, 331, 331, 331, 331, 373, 373, 373, 373, 389, 389, 389, 389, 417, 417, 417, 417, 452, 452, 452, 452, 479, 479, 479, 479, 523, 523, 523, 523, 780, 780, 780, 780, 795, 795, 795, 795, 818, 818, 818, 818, 871, 871, 871, 871], "q = (0, 1/2, 1/2)": [126, 126, 129, 129, 141, 141, 147, 147, 160, 160, 161, 161, 172, 172, 182, 182, 186, 186, 188, 188, 196, 196, 200, 200, 219, 219, 236, 236, 240, 240, 254, 254, 289, 289, 293, 293, 295, 295, 317, 317, 331, 331, 334, 334, 373, 373, 374, 374, 386, 386, 388, 388, 416, 416, 420, 420, 447, 447, 457, 457, 477, 477, 482, 482, 516, 516, 529, 529, 780, 780, 780, 780, 787, 787, 801, 801, 815, 815, 824, 824, 864, 864, 876, 876]}, "dispersion_cm-1": {"(ζ, 0, 0)": {"ζ = 0": [0, 0, 0, 94, 99, 107, 128, 140, 144, 147, 148, 151, 151, 152, 165, 171, 192, 193, 196, 208, 211, 215, 219, 223, 224, 230, 231, 233, 238, 245, 261, 280, 291, 296, 296, 296, 298, 304, 313, 334, 340, 342, 352, 352, 365, 370, 373, 387, 397, 398, 399, 406, 424, 425, 433, 438, 441, 445, 448, 449, 454, 466, 474, 478, 497, 520, 529, 548, 755, 756, 769, 772, 785, 792, 803, 803, 809, 811, 838, 841, 851, 854, 883, 886], "ζ = 1/4*": [29, 30, 49, 80, 84, 118, 132, 136, 141, 146, 147, 149, 155, 155, 162, 181, 188, 189, 198, 206, 209, 210, 215, 216, 226, 229, 230, 238, 245, 247, 268, 282, 292, 292, 293, 296, 300, 306, 315, 335, 337, 340, 352, 352, 366, 372, 372, 383, 398, 399, 401, 406, 424, 425, 434, 436, 444, 446, 448, 448, 457, 467, 473, 473, 501, 515, 534, 546, 755, 756, 769, 772, 786, 791, 803, 803, 810, 810, 838, 841, 852, 854, 884, 886], "ζ = 1/2": [57, 57, 57, 57, 96, 96, 129, 129, 146, 146, 150, 150, 158, 158, 167, 167, 191, 191, 200, 200, 204, 204, 215, 215, 228, 228, 235, 235, 248, 248, 281, 281, 287, 287, 294, 294, 303, 303, 326, 326, 338, 338, 352, 352, 368, 368, 377, 377, 398, 398, 405, 405, 424, 424, 435, 435, 447, 447, 448, 448, 464, 464, 470, 470, 508, 508, 541, 541, 755, 755, 771, 771, 788, 788, 803, 803, 810, 810, 840, 840, 853, 853, 886, 886]}, "(0, ζ, 0)": {"ζ = 0": [0, 0, 0, 94, 99, 107, 128, 141, 144, 147, 148, 151, 151, 152, 165, 171, 192, 193, 196, 211, 211, 215, 217, 219, 223, 226, 230, 231, 238, 245, 261, 280, 290, 293, 296, 296, 298, 304, 313, 324, 338, 340, 352, 364, 370, 373, 384, 387, 397, 398, 399, 403, 409, 425, 433, 438, 444, 445, 448, 449, 454, 474, 478, 486, 497, 520, 529, 532, 756, 769, 772, 785, 792, 797, 803, 809, 811, 815, 830, 838, 841, 853, 854, 886], "ζ = 1/4*": [46, 52, 84, 106, 107, 121, 126, 131, 138, 140, 148, 156, 156, 173, 179, 181, 185, 189, 192, 204, 209, 212, 216, 220, 223, 225, 227, 233, 244, 250, 255, 287, 290, 297, 297, 299, 302, 307, 316, 320, 330, 336, 353, 363, 368, 379, 383, 384, 394, 401, 403, 404, 413, 421, 422, 427, 434, 441, 441, 467, 473, 473, 476, 482, 503, 515, 525, 527, 760, 772, 774, 783, 796, 802, 803, 809, 814, 815, 828, 836, 844, 852, 854, 876], "ζ = 1/2": [93, 93, 98, 98, 116, 116, 121, 121, 151, 151, 157, 157, 178, 178, 178, 178, 183, 183, 190, 190, 207, 207, 217, 217, 224, 224, 232, 232, 246, 246, 275, 275, 294, 294, 302, 302, 315, 315, 316, 316, 331, 331, 340, 340, 380, 380, 384, 384, 398, 398, 402, 402, 416, 416, 422, 422, 428, 428, 457, 457, 477, 477, 480, 480, 515, 515, 516, 516, 769, 769, 778, 778, 801, 801, 808, 808, 820, 820, 827, 827, 848, 848, 860, 860]}, "(0, 0, ζ)": {"ζ = 0": [0, 0, 0, 94, 99, 107, 128, 140, 144, 147, 148, 151, 151, 152, 165, 171, 192, 193, 196, 208, 211, 211, 215, 219, 223, 224, 230, 232, 238, 245, 261, 280, 290, 291, 296, 296, 298, 307, 313, 324, 334, 340, 352, 352, 364, 370, 387, 397, 398, 399, 403, 406, 420, 424, 425, 433, 438, 444, 445, 448, 449, 474, 478, 497, 506, 529, 532, 552, 755, 756, 769, 772, 785, 792, 797, 803, 809, 811, 815, 841, 853, 854, 877, 902], "ζ = 1/4*": [56, 62, 99, 110, 114, 117, 136, 140, 140, 145, 147, 149, 153, 161, 165, 169, 186, 194, 196, 210, 211, 214, 215, 215, 217, 218, 223, 226, 235, 253, 255, 273, 275, 278, 297, 303, 306, 312, 313, 320, 326, 329, 351, 352, 365, 369, 375, 394, 395, 396, 401, 402, 405, 411, 416, 420, 425, 441, 457, 460, 462, 476, 491, 495, 511, 521, 540, 557, 756, 759, 766, 770, 788, 794, 796, 805, 812, 815, 819, 839, 855, 866, 868, 896], "ζ = 1/2": [94, 94, 111, 111, 125, 125, 139, 139, 142, 142, 151, 151, 160, 160, 178, 178, 180, 180, 196, 196, 207, 207, 210, 210, 224, 224, 230, 230, 237, 237, 259, 259, 269, 269, 296, 296, 315, 315, 319, 319, 322, 322, 349, 349, 365, 365, 372, 372, 386, 386, 396, 396, 406, 406, 422, 422, 432, 432, 465, 465, 473, 473, 494, 494, 511, 511, 555, 555, 760, 760, 764, 764, 792, 792, 803, 803, 816, 816, 825, 825, 863, 863, 885, 885]}}, "density_of_states": {"bin_width_cm-1": 50, "percent_of_modes": [0, 2, 9, 12, 12, 6, 9, 10, 8, 7, 4, 0, 0, 0, 0, 7, 7, 5]}, "mean_frequency_cm-1": 393, "mean_frequency_by_element_cm-1": {"Li": 327, "Ni": 214, "As": 330, "O": 471}, "debye_temperature_of_the_mean_frequency_K": 755, "widest_gap_cm-1": 198, "branch_groups": [{"branches": 68, "range_cm-1": [0, 557], "kinetic_energy_percent": {"O": 51, "Ni": 18, "Li": 18, "As": 14}}, {"branches": 16, "range_cm-1": [755, 902], "kinetic_energy_percent": {"O": 85, "As": 14}}], "zero_point_energy_meV_per_atom": 73.2, "vibrational_free_energy_meV_per_atom": {"50 K": 73, "100 K": 72, "200 K": 64, "298 K": 50, "600 K": -30, "1000 K": -190}, "vibrational_entropy_J_per_K_mol_atoms": {"50 K": 0.7, "100 K": 3.7, "200 K": 11.1, "298 K": 17.6, "600 K": 32.2, "1000 K": 44.2}, "isochoric_heat_capacity_J_per_K_mol_atoms": {"50 K": 2.0, "100 K": 7.1, "200 K": 14.4, "298 K": 18.3, "600 K": 22.7, "1000 K": 24.1}, "isochoric_specific_heat_at_298_K_J_per_g_K": 0.627, "mean_on_site_force_constant_N_per_m": {"Li": 50, "Ni": 184, "As": 782, "O": 263}, "rms_displacement_along_one_axis_at_298_K_Å": {"Li": 0.135, "Ni": 0.07, "As": 0.064, "O": 0.083}, "rms_displacement_along_one_axis_at_0_K_Å": {"Li": 0.094, "Ni": 0.04, "As": 0.034, "O": 0.056}, "rms_displacement_by_axis_at_298_K_Å": {"Li": {"a": 0.163, "b": 0.127, "c": 0.109}, "Ni": {"a": 0.068, "b": 0.071, "c": 0.071}, "As": {"a": 0.064, "b": 0.067, "c": 0.059}, "O": {"a": 0.085, "b": 0.087, "c": 0.076}}}, "ground_state": {"method": "r²SCAN+U", "program": "dft", "energy_above_hull_meV_per_atom": 5, "magnetic_order": "antiferromagnetic"}, "notes_on_the_results": {"notes": ["The zone's boundary is listed only where a wave doubles the cell. The softest mode there has 36% of its kinetic energy on As, 31% on O and 30% on Ni, and moves the atoms mostly along c.", "The forces are those of its calculated antiferromagnetic order at 0 K."]}, "run_times": {"this_property": ["r²SCAN+U single point (28 atoms, 32 k-points, spin-polarised): 52 s on 4 vCPUs (AMD EPYC).", "r²SCAN+U single point, 114 runs (spin-polarised): from 16 s (28 atoms, 32 k-points) to 53 s (56 atoms, 16 k-points) on 16 vCPUs, summing to 64 min.", "PBEsol+U single point (28 atoms, 36 k-points, spin-polarised): 29 s on 4 vCPUs (AMD EPYC).", "PBEsol+U single point (28 atoms, 144 k-points, spin-polarised): 26 s on 16 vCPUs (AMD EPYC).", "PBEsol+U relaxation (28 atoms, 36 k-points, spin-polarised, 5 steps): 18 s on 16 vCPUs (AMD EPYC).", "PBEsol+U single point with band energies, 2 runs (28 atoms, 144 k-points, spin-polarised): 25 s (bands at 11 k-points) and 45 s (bands at 73 k-points) on 16 vCPUs (AMD EPYC).", "PBEsol+U DFPT permittivity and Born charges with their ground state (28 atoms, 36 k-points, further k-points of its own for the field's response, spin-polarised): 90 s on 16 vCPUs (AMD EPYC).", "phonopy, phonon spectrum and thermal properties from given force constants (28 atoms): 11 s on 4 vCPUs (Intel Xeon).", "phonopy, phonon density of states from given force constants (28 atoms): 2 s on 4 vCPUs (Intel Xeon).", "phonopy, phonon dispersion from given force constants (28 atoms): 2 s on 4 vCPUs (Intel Xeon).", "Together these used 18 vCPU-hours."]}}